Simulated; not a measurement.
{"material": "Hg₀.₁₂₅Mg₀.₈₇₅S/In₀.₁₈₇₅Ga₀.₈₁₂₅P on GaAs(110)", "family": "junctions between semiconductors of different families", "design": {"substrate": "GaAs", "face": "110", "first": "Hg0.125Mg0.875S", "second": "In0.1875Ga0.8125P"}, "junction": "Hg₀.₁₂₅Mg₀.₈₇₅S/In₀.₁₈₇₅Ga₀.₈₁₂₅P on GaAs(110)", "substrate": "GaAs", "face": "110", "method": "VASP. Each layer is strained to the substrate's lattice and relaxed in r²SCAN+rVV10. Its band edges are HSE06's, plus the shift that spin–orbit coupling gives the valence edge in r²SCAN. A superlattice of the two, relaxed in r²SCAN, lines them up. An alloy's conduction edge is the centre of its lowest unfolded valley. Its valence edge comes from the centre of its cell's three top levels, split again by the standard three-band formula, with its parents' calculated splitting under this strain and the cell's own strength of spin–orbit coupling.", "check_against_measurements": {"summary": "Against 14 measured junctions between families, the barrier for holes missed by 0.38 eV on average and by up to 0.75. Ten have germanium or its tin alloy as one side, six of them from one laboratory, and all ten steps came out too large in size. Only two join a III–V to a II–VI, and both came out about 0.2 eV too small. The other two, with silicon and copper chloride, came out 0.6 eV too small, and silicon-rich layers were left out of these rules after that was seen. Ten were measured on (001), where the offset depends on the interface's make-up, and all were calculated on (110). Barriers for electrons missed by 0.34 on average, their changes were no better than predicting none, and the gaps weren't scored.", "properties": {"barrier for holes": {"bar": "missed, with values 0.38 eV off on average against a bar of 0.34, though its error in a change is 0.17 where predicting no change has 0.49", "least_change_taken_as_resolved": "0.65 eV"}}, "failed": {"barrier for electrons": "an error in a change of 0.34 eV, against a bar of 0.17 and 0.33 for predicting no change"}}, "limits": "The atoms are at rest and the interfaces abrupt. Each layer is taken as coherent and uniform, whether or not it could be grown so. This method's gaps are mostly too small, by up to about 0.3 eV in cubic III–V compounds, 0.5 in cubic II–VI ones and 0.9 in ZnO, so it can close a narrow gap that is really open. Real interfaces between families mix and dope each other, which is left out. Against the centre of the top levels in cells of 256 atoms, in r²SCAN without spin–orbit coupling, an alloy's valence edge was mostly within 0.04 eV, but up to 0.12 too low in alloys of very unlike anions, whose highest, partly localised level lay up to 0.18 above it. The small cell also mixes the valleys, so the conduction edge can lie 0.3 eV above the cell's lowest level, and is then uncertain by about 0.1.", "definition": "A barrier is the step in energy that a carrier meets in passing from the first layer into the second, as the mean of the superlattice's two interfaces. For electrons it is the second layer's conduction edge less the first's, and for holes the first layer's valence edge less the second's.", "barriers_eV": {"HSE06": {"electrons": 0.168, "holes": -1.694}, "HSE06 with spin–orbit coupling": {"electrons": 0.168, "holes": -1.68}}, "alignment_as_calculated": "of type II, with electrons in the first layer and holes in the second, whose edges lie 1.74 eV apart, though its smaller barrier is near enough to zero for the method's error to change the type", "first_layer": {"material": "Hg0.125Mg0.875S", "cell": "one special quasirandom structure of 32 atoms", "unstrained_a_by_Vegards_law_A": 5.68, "mean_strain_in_plane_percent": -0.51, "strain_along_growth_axis_percent": 0.42, "mean_tensile_stress_in_plane_GPa": -0.5, "mean_bond_lengths_A": {"Hg–S": 2.553, "Mg–S": 2.441}, "band_gap_eV": {"HSE06": 3.442, "HSE06 with spin–orbit coupling": 3.422}, "HSE06_valleys_above_conduction_edge_eV": {"Γ": [0.0], "X": [1.08, 1.08, 1.07], "Δ": [1.27, 1.26, 1.24], "L": [2.03, 2.04, 1.98, 1.99]}, "splitting_of_top_two_valence_bands_from_its_parents_under_this_strain_eV": 0.031, "small_cells_own_highest_level_above_the_valence_edge_eV": 0.064, "structure_before_relaxing": {"cell_A": [[7.992, 0.0, 0.0], [0.0, 11.302, 0.0], [0.0, 0.0, 8.057]], "symbols": ["Hg", "S", "Mg", "S", "Mg", "S", "Hg", "S", "Mg", "S", "Mg", "S", "Mg", "S", "Mg", "S", "Mg", "S", "Mg", "S", "Mg", "S", "Mg", "S", "Mg", "S", "Mg", "S", "Mg", "S", "Mg", "S"], "positions_A": [[0.0, 0.0, 1.007], [0.0, 1.413, 3.022], [1.998, 2.826, 3.022], [1.998, 4.238, 1.007], [0.0, 0.0, 5.036], [0.0, 1.413, 7.05], [1.998, 2.826, 7.05], [1.998, 4.238, 5.036], [0.0, 5.651, 1.007], [0.0, 7.064, 3.022], [1.998, 8.476, 3.022], [1.998, 9.889, 1.007], [0.0, 5.651, 5.036], [0.0, 7.064, 7.05], [1.998, 8.476, 7.05], [1.998, 9.889, 5.036], [3.996, 0.0, 1.007], [3.996, 1.413, 3.022], [5.994, 2.826, 3.022], [5.994, 4.238, 1.007], [3.996, 0.0, 5.036], [3.996, 1.413, 7.05], [5.994, 2.826, 7.05], [5.994, 4.238, 5.036], [3.996, 5.651, 1.007], [3.996, 7.064, 3.022], [5.994, 8.476, 3.022], [5.994, 9.889, 1.007], [3.996, 5.651, 5.036], [3.996, 7.064, 7.05], [5.994, 8.476, 7.05], [5.994, 9.889, 5.036]]}, "structure_after_relaxing": {"cell_A": [[7.992, 0.0, 0.0], [0.0, 11.302, 0.0], [0.0, 0.0, 8.066]], "symbols": ["Hg", "S", "Mg", "S", "Mg", "S", "Hg", "S", "Mg", "S", "Mg", "S", "Mg", "S", "Mg", "S", "Mg", "S", "Mg", "S", "Mg", "S", "Mg", "S", "Mg", "S", "Mg", "S", "Mg", "S", "Mg", "S"], "positions_A": [[-0.017, -0.024, 1.024], [-0.004, 1.471, 3.099], [2.014, 2.825, 3.034], [2.0, 4.303, 1.094], [-0.001, -0.026, 5.018], [-0.067, 1.411, 6.981], [2.031, 2.86, 7.055], [2.002, 4.316, 4.955], [-0.012, 5.675, 1.021], [-0.006, 7.073, 3.027], [1.999, 8.461, 3.045], [2.072, 9.81, 1.008], [-0.011, 5.677, 5.03], [-0.001, 7.052, 7.056], [1.998, 8.456, 7.036], [1.998, 9.877, 5.039], [3.994, 0.004, 1.031], [4.004, 1.411, 3.03], [5.984, 2.858, 3.038], [5.991, 4.243, 1.012], [3.998, -0.02, 5.019], [4.083, 1.339, 7.054], [5.983, 2.867, 7.049], [5.988, 4.261, 5.041], [4.006, 5.681, 1.021], [4.0, 7.067, 3.032], [5.991, 8.463, 3.048], [5.901, 9.791, 1.011], [4.004, 5.679, 5.029], [3.993, 7.044, 7.051], [5.991, 8.455, 7.035], [5.995, 9.87, 5.037]]}}, "second_layer": {"material": "In0.1875Ga0.8125P", "cell": "one special quasirandom structure of 32 atoms", "unstrained_a_by_Vegards_law_A": 5.519, "mean_strain_in_plane_percent": 2.39, "strain_along_growth_axis_percent": -1.14, "mean_tensile_stress_in_plane_GPa": 4.2, "mean_bond_lengths_A": {"Ga–P": 2.395, "In–P": 2.533}, "band_gap_eV": {"HSE06": 1.916, "HSE06 with spin–orbit coupling": 1.911}, "HSE06_valleys_above_conduction_edge_eV": {"Γ": [0.0], "L": [0.01, 0.01, 0.34, 0.34], "X": [0.21, 0.21, 0.13], "Δ": [0.2, 0.2, 0.18]}, "splitting_of_top_two_valence_bands_from_its_parents_under_this_strain_eV": 0.229, "small_cells_own_highest_level_above_the_valence_edge_eV": 0.0, "structure_before_relaxing": {"cell_A": [[7.992, 0.0, 0.0], [0.0, 11.302, 0.0], [0.0, 0.0, 7.695]], "symbols": ["In", "P", "Ga", "P", "Ga", "P", "Ga", "P", "In", "P", "Ga", "P", "Ga", "P", "Ga", "P", "Ga", "P", "Ga", "P", "Ga", "P", "Ga", "P", "In", "P", "Ga", "P", "Ga", "P", "Ga", "P"], "positions_A": [[0.0, 0.0, 0.962], [0.0, 1.413, 2.886], [1.998, 2.826, 2.886], [1.998, 4.238, 0.962], [0.0, 0.0, 4.809], [0.0, 1.413, 6.733], [1.998, 2.826, 6.733], [1.998, 4.238, 4.809], [0.0, 5.651, 0.962], [0.0, 7.064, 2.886], [1.998, 8.476, 2.886], [1.998, 9.889, 0.962], [0.0, 5.651, 4.809], [0.0, 7.064, 6.733], [1.998, 8.476, 6.733], [1.998, 9.889, 4.809], [3.996, 0.0, 0.962], [3.996, 1.413, 2.886], [5.994, 2.826, 2.886], [5.994, 4.238, 0.962], [3.996, 0.0, 4.809], [3.996, 1.413, 6.733], [5.994, 2.826, 6.733], [5.994, 4.238, 4.809], [3.996, 5.651, 0.962], [3.996, 7.064, 2.886], [5.994, 8.476, 2.886], [5.994, 9.889, 0.962], [3.996, 5.651, 4.809], [3.996, 7.064, 6.733], [5.994, 8.476, 6.733], [5.994, 9.889, 4.809]]}, "structure_after_relaxing": {"cell_A": [[7.992, 0.0, 0.0], [0.0, 11.302, 0.0], [0.0, 0.0, 7.716]], "symbols": ["In", "P", "Ga", "P", "Ga", "P", "Ga", "P", "In", "P", "Ga", "P", "Ga", "P", "Ga", "P", "Ga", "P", "Ga", "P", "Ga", "P", "Ga", "P", "In", "P", "Ga", "P", "Ga", "P", "Ga", "P"], "positions_A": [[0.0, -0.024, 0.965], [-0.0, 1.481, 2.995], [2.011, 2.787, 2.945], [1.999, 4.072, 0.964], [-0.0, 0.002, 4.823], [0.0, 1.481, 6.65], [2.011, 2.787, 6.7], [2.011, 4.276, 4.823], [0.0, 5.625, 0.965], [-0.0, 7.162, 2.977], [2.014, 8.494, 2.941], [2.092, 9.82, 0.964], [-0.0, 5.664, 4.823], [0.0, 7.162, 6.669], [2.014, 8.494, 6.704], [1.996, 9.949, 4.823], [3.996, -0.021, 0.965], [3.996, 1.396, 2.91], [5.981, 2.787, 2.945], [5.993, 4.072, 0.965], [3.996, -0.012, 4.823], [3.996, 1.396, 6.735], [5.981, 2.787, 6.7], [5.981, 4.276, 4.823], [3.996, 5.626, 0.965], [3.996, 7.138, 2.992], [5.977, 8.494, 2.941], [5.9, 9.821, 0.965], [3.996, 5.653, 4.823], [3.996, 7.138, 6.653], [5.977, 8.494, 6.704], [5.996, 9.949, 4.823]]}}, "superlattice_before_relaxing": {"cell_A": [[7.992, 0.0, 0.0], [0.0, 11.302, 0.0], [0.0, 0.0, 31.565]], "symbols": ["Hg", "S", "Mg", "S", "Mg", "S", "Hg", "S", "Mg", "S", "Mg", "S", "Mg", "S", "Mg", "S", "Mg", "S", "Mg", "S", "Mg", "S", "Mg", "S", "Mg", "S", "Mg", "S", "Mg", "S", "Mg", "S", "Hg", "S", "Mg", "S", "Mg", "S", "Hg", "S", "Mg", "S", "Mg", "S", "Mg", "S", "Mg", "S", "Mg", "S", "Mg", "S", "Mg", "S", "Mg", "S", "Mg", "S", "Mg", "S", "Mg", "S", "Mg", "S", "In", "P", "Ga", "P", "Ga", "P", "Ga", "P", "In", "P", "Ga", "P", "Ga", "P", "Ga", "P", "Ga", "P", "Ga", "P", "Ga", "P", "Ga", "P", "In", "P", "Ga", "P", "Ga", "P", "Ga", "P", "In", "P", "Ga", "P", "Ga", "P", "Ga", "P", "In", "P", "Ga", "P", "Ga", "P", "Ga", "P", "Ga", "P", "Ga", "P", "Ga", "P", "Ga", "P", "In", "P", "Ga", "P", "Ga", "P", "Ga", "P"], "positions_A": [[7.974, 11.278, 1.024], [7.988, 1.471, 3.099], [2.014, 2.825, 3.034], [2.0, 4.303, 1.094], [7.99, 11.276, 5.018], [7.925, 1.411, 6.981], [2.031, 2.86, 7.055], [2.002, 4.316, 4.955], [7.98, 5.675, 1.021], [7.986, 7.073, 3.027], [1.999, 8.461, 3.045], [2.072, 9.81, 1.008], [7.981, 5.677, 5.03], [7.991, 7.052, 7.056], [1.998, 8.456, 7.036], [1.998, 9.877, 5.039], [3.994, 0.004, 1.031], [4.004, 1.411, 3.03], [5.984, 2.858, 3.038], [5.991, 4.243, 1.012], [3.998, 11.282, 5.019], [4.083, 1.339, 7.054], [5.983, 2.867, 7.049], [5.988, 4.261, 5.041], [4.006, 5.681, 1.021], [4.0, 7.067, 3.032], [5.991, 8.463, 3.048], [5.901, 9.791, 1.011], [4.004, 5.679, 5.029], [3.993, 7.044, 7.051], [5.991, 8.455, 7.035], [5.995, 9.87, 5.037], [7.974, 11.278, 9.09], [7.988, 1.471, 11.166], [2.014, 2.825, 11.101], [2.0, 4.303, 9.161], [7.99, 11.276, 13.084], [7.925, 1.411, 15.047], [2.031, 2.86, 15.121], [2.002, 4.316, 13.021], [7.98, 5.675, 9.087], [7.986, 7.073, 11.093], [1.999, 8.461, 11.111], [2.072, 9.81, 9.075], [7.981, 5.677, 13.096], [7.991, 7.052, 15.123], [1.998, 8.456, 15.103], [1.998, 9.877, 13.105], [3.994, 0.004, 9.097], [4.004, 1.411, 11.096], [5.984, 2.858, 11.104], [5.991, 4.243, 9.078], [3.998, 11.282, 13.085], [4.083, 1.339, 15.12], [5.983, 2.867, 15.115], [5.988, 4.261, 13.107], [4.006, 5.681, 9.088], [4.0, 7.067, 11.099], [5.991, 8.463, 11.114], [5.901, 9.791, 9.077], [4.004, 5.679, 13.096], [3.993, 7.044, 15.117], [5.991, 8.455, 15.101], [5.995, 9.87, 13.103], [-0.0, 11.278, 17.097], [-0.0, 1.481, 19.127], [2.011, 2.787, 19.078], [1.999, 4.072, 17.097], [-0.0, 0.002, 20.955], [0.0, 1.481, 22.783], [2.011, 2.787, 22.832], [2.011, 4.276, 20.955], [0.0, 5.625, 17.097], [7.992, 7.162, 19.109], [2.014, 8.494, 19.074], [2.092, 9.82, 17.097], [-0.0, 5.664, 20.955], [-0.0, 7.162, 22.801], [2.014, 8.494, 22.836], [1.996, 9.949, 20.955], [3.996, 11.281, 17.097], [3.996, 1.396, 19.043], [5.981, 2.787, 19.078], [5.993, 4.072, 17.097], [3.996, 11.29, 20.955], [3.996, 1.396, 22.867], [5.981, 2.787, 22.832], [5.981, 4.276, 20.955], [3.996, 5.626, 17.097], [3.996, 7.138, 19.125], [5.977, 8.494, 19.074], [5.9, 9.821, 17.097], [3.996, 5.653, 20.955], [3.996, 7.138, 22.785], [5.977, 8.494, 22.836], [5.996, 9.949, 20.955], [-0.0, 11.278, 24.813], [-0.0, 1.481, 26.843], [2.011, 2.787, 26.794], [1.999, 4.072, 24.813], [-0.0, 0.002, 28.671], [0.0, 1.481, 30.499], [2.011, 2.787, 30.548], [2.011, 4.276, 28.671], [0.0, 5.625, 24.813], [7.992, 7.162, 26.825], [2.014, 8.494, 26.79], [2.092, 9.82, 24.813], [-0.0, 5.664, 28.671], [-0.0, 7.162, 30.517], [2.014, 8.494, 30.552], [1.996, 9.949, 28.671], [3.996, 11.281, 24.813], [3.996, 1.396, 26.759], [5.981, 2.787, 26.794], [5.993, 4.072, 24.813], [3.996, 11.29, 28.671], [3.996, 1.396, 30.583], [5.981, 2.787, 30.548], [5.981, 4.276, 28.671], [3.996, 5.626, 24.813], [3.996, 7.138, 26.841], [5.977, 8.494, 26.79], [5.9, 9.821, 24.813], [3.996, 5.653, 28.671], [3.996, 7.138, 30.502], [5.977, 8.494, 30.552], [5.996, 9.949, 28.671]]}, "superlattice_after_relaxing": {"cell_A": [[7.992, 0.0, 0.0], [0.0, 11.302, 0.0], [0.0, 0.0, 31.565]], "symbols": ["Hg", "S", "Mg", "S", "Mg", "S", "Hg", "S", "Mg", "S", "Mg", "S", "Mg", "S", "Mg", "S", "Mg", "S", "Mg", "S", "Mg", "S", "Mg", "S", "Mg", "S", "Mg", "S", "Mg", "S", "Mg", "S", "Hg", "S", "Mg", "S", "Mg", "S", "Hg", "S", "Mg", "S", "Mg", "S", "Mg", "S", "Mg", "S", "Mg", "S", "Mg", "S", "Mg", "S", "Mg", "S", "Mg", "S", "Mg", "S", "Mg", "S", "Mg", "S", "In", "P", "Ga", "P", "Ga", "P", "Ga", "P", "In", "P", "Ga", "P", "Ga", "P", "Ga", "P", "Ga", "P", "Ga", "P", "Ga", "P", "Ga", "P", "In", "P", "Ga", "P", "Ga", "P", "Ga", "P", "In", "P", "Ga", "P", "Ga", "P", "Ga", "P", "In", "P", "Ga", "P", "Ga", "P", "Ga", "P", "Ga", "P", "Ga", "P", "Ga", "P", "Ga", "P", "In", "P", "Ga", "P", "Ga", "P", "Ga", "P"], "positions_A": [[7.996, 11.419, 0.846], [7.993, 1.345, 3.141], [2.009, 2.683, 2.983], [2.003, 4.131, 0.968], [7.992, 11.124, 5.017], [7.922, 1.276, 6.957], [2.026, 2.732, 6.989], [2.009, 4.196, 4.89], [7.993, 5.587, 1.006], [7.99, 6.936, 3.036], [1.997, 8.335, 3.003], [2.038, 9.748, 0.991], [7.975, 5.534, 5.03], [7.989, 6.926, 7.033], [2.002, 8.325, 7.003], [2.006, 9.739, 5.006], [3.997, -0.063, 0.993], [4.0, 1.277, 3.038], [5.987, 2.695, 3.02], [5.993, 4.128, 0.987], [4.004, 11.147, 5.019], [4.081, 1.209, 7.037], [5.981, 2.728, 7.015], [5.985, 4.122, 5.007], [3.999, 5.595, 1.012], [4.005, 6.945, 3.035], [6.002, 8.341, 2.986], [5.958, 9.755, 0.982], [4.016, 5.547, 5.023], [3.995, 6.916, 7.026], [5.986, 8.326, 6.997], [5.994, 9.728, 4.994], [7.974, 11.141, 9.06], [7.982, 1.349, 11.118], [2.01, 2.694, 11.044], [1.998, 4.168, 9.103], [7.992, 11.137, 13.016], [7.95, 1.262, 14.978], [2.017, 2.861, 15.24], [1.994, 4.151, 12.981], [7.974, 5.534, 9.042], [7.977, 6.924, 11.051], [1.998, 8.305, 11.042], [2.074, 9.675, 9.03], [7.976, 5.513, 13.049], [7.986, 7.022, 15.007], [2.016, 8.431, 15.06], [1.997, 9.75, 13.008], [3.991, -0.131, 9.069], [3.995, 1.277, 11.07], [5.971, 2.716, 11.037], [5.989, 4.107, 9.028], [3.984, 11.155, 13.066], [4.033, 1.166, 15.147], [5.969, 2.673, 15.037], [5.979, 4.101, 13.052], [4.009, 5.537, 9.037], [3.999, 6.913, 11.05], [5.982, 8.318, 11.05], [5.895, 9.66, 9.03], [3.994, 5.507, 13.035], [3.996, 6.986, 14.992], [5.971, 8.442, 15.057], [5.984, 9.761, 13.009], [-0.003, 11.296, 17.175], [-0.002, 1.615, 19.123], [2.014, 2.909, 19.149], [2.002, 4.262, 17.232], [0.002, 0.138, 20.972], [0.002, 1.615, 22.806], [2.013, 2.92, 22.883], [2.011, 4.407, 21.013], [-0.051, 5.699, 17.192], [7.987, 7.307, 19.138], [2.014, 8.639, 19.105], [2.099, 9.898, 17.118], [-0.001, 5.793, 20.985], [0.001, 7.293, 22.832], [2.016, 8.626, 22.878], [1.997, 10.08, 20.998], [4.001, 11.288, 17.216], [4.0, 1.532, 19.06], [5.981, 2.936, 19.099], [5.994, 4.138, 17.079], [3.996, 11.427, 20.982], [3.996, 1.53, 22.897], [5.981, 2.92, 22.87], [5.982, 4.404, 20.993], [4.051, 5.702, 17.194], [4.003, 7.285, 19.156], [5.98, 8.646, 19.126], [5.894, 9.887, 17.132], [3.998, 5.781, 20.985], [3.998, 7.269, 22.818], [5.978, 8.627, 22.882], [5.997, 10.087, 21.009], [0.001, 11.409, 24.837], [0.002, 1.602, 26.878], [2.015, 2.912, 26.83], [2.0, 4.207, 24.86], [0.001, 0.119, 28.711], [0.003, 1.646, 30.509], [2.039, 2.908, 30.504], [2.009, 4.43, 28.686], [0.001, 5.763, 24.856], [7.993, 7.304, 26.869], [2.018, 8.634, 26.841], [2.094, 9.953, 24.856], [0.001, 5.813, 28.722], [0.001, 7.196, 30.634], [2.002, 8.504, 30.544], [2.002, 10.072, 28.744], [3.997, 11.412, 24.838], [3.997, 1.517, 26.781], [5.98, 2.912, 26.828], [5.995, 4.205, 24.853], [3.998, 11.439, 28.714], [3.997, 1.557, 30.605], [5.957, 2.906, 30.512], [5.985, 4.428, 28.69], [3.998, 5.763, 24.858], [3.998, 7.275, 26.89], [5.977, 8.635, 26.841], [5.9, 9.953, 24.858], [3.998, 5.806, 28.737], [3.998, 7.193, 30.635], [5.993, 8.504, 30.54], [5.993, 10.073, 28.743]]}, "run_times": ["r²SCAN+rVV10 relaxation of a strained layer in VASP, 2 runs (32 atoms): 1,524 to 2,851 s each on 16 vCPUs (AMD EPYC).", "r²SCAN and HSE06 levels of a strained layer in VASP, 2 runs (32 atoms): 1,113 to 1,477 s each on 16 vCPUs (AMD EPYC, Intel Xeon).", "r²SCAN levels of a strained layer, without and with spin–orbit coupling, in VASP, 2 runs (32 atoms): 486 to 598 s each on 16 vCPUs (Intel Xeon).", "r²SCAN relaxation of the superlattice in VASP, 3 runs (128 atoms): 4,422 to 5,553 s each on 60 vCPUs (AMD EPYC, Intel Xeon)."]}